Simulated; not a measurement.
{"material": "amorphous SiO₂/largely crystalline HfO₂ with an oxide layer of 75% Sn and 25% Ce", "family": "dipole layers between amorphous silica and largely crystalline hafnia", "design": {"dopant": "Sn", "codopant": "Ce", "share": 25}, "added_cations_1e14_per_cm2": {"Ce": 1.81, "Sn": 5.44}, "method": "Learned potentials made this structure. NEP89 quenched the two films, and PET-MAD relaxed them, and then, with every mass set to 25 u, melted the middle of the stack at 5000 K, held it at 3200 K for 4.5 ps, cooled it to 1400 K in 9 ps and then to 100 K, and relaxed it. r²SCAN at 500 eV (PAW, Γ point, dipole correction) then relaxed it for up to 12 steps, towards 0.12 eV/Å. Atoms tagged 0 stayed where the potentials put them, and those tagged 2 moved as one body. The undoped stacks' and crystalline oxides' values were calculated beforehand in the DFT code, with the same PAW files. A threshold shift is the vacuum step of a blank, which is the same stack with a layer of HfO₂, less this stack's.", "check_against_measurements": "This method missed its check: for six elements, differences between mean shifts were 0.32 V off, where 0.25 was allowed and predicting no change gives 0.44. That supports a large change's direction, and not its size. The other quantities are unchecked. No measured shift was compared for Ce. No measured shift was compared for Sn.", "limits": "There is no silicon channel, gate metal or fixed charge, and the layer was put at the interface by hand. The potentials have no explicit long-range electrostatics. PET-MAD's energies favour large dipoles more than r²SCAN's do, so it probably exaggerates differences between layers. The slab's free faces can set its gap. The melt's height is fixed by an assumed volume for each oxide, which the added thickness mostly repeats.", "note": "This is one small glass. Its step scatters from glass to glass by 0.6 to 1.2 V, depending on the layer, so only the mean of many is a prediction. A state's shares are as the DFT code divides it among the atoms, and another division would give other shares.", "zero_of_the_shifts": "The blank only adds HfO₂ to HfO₂, which should shift nothing, yet its vacuum step lies 0.26 ± 0.05 V from that of the stack with no layer, for an unknown cause. So the zero of these shifts is unsure by about that much, and those from the blank were mostly more negative than the measured ones. This layer's mean shift is negative from the blank and positive from the stack with no layer, so the calculation doesn't show which way it moves a threshold.", "threshold_shift_of_all_cells_V": {"mean": -0.17, "standard_error": 0.061, "cells": 120, "mean_from_the_stack_with_no_layer": 0.108}, "r2SCAN": {"vacuum_step_hafnia_less_silica_eV": -1.574, "slab_gap_eV": 1.783, "highest_filled_state_shares": {"O": 0.95, "Si": 0.0, "Hf": 0.05, "Sn": 0.0, "Ce": 0.0}, "lowest_empty_state_shares": {"O": 0.04, "Si": 0.0, "Hf": 0.0, "Sn": 0.0, "Ce": 0.96}, "threshold_shift_V": 0.112, "largest_force_left_eV_per_angstrom": 0.271, "dopants": {"Ce": {"effective_coordination_number": 3.91, "oxygen_bond_angstrom": 2.177, "share_of_its_oxygens_on_Si": 0.2, "share_of_its_oxygens_on_Hf": 0.8}, "Sn": {"effective_coordination_number": 5.04, "oxygen_bond_angstrom": 2.038, "share_of_its_oxygens_on_Si": 0.41, "share_of_its_oxygens_on_Hf": 0.59}}, "Si_O_Si_bridges": 42, "oxygens_on_one_Si": 12, "O_O_bonds": 0}, "structure_from_the_learned_potentials": {"cell_angstrom": [10.5, 10.5, 29.0], "elements": "O Si O O O O O O O O O O O Si Si Si O O Si Si O O O O Si Si O Si Si O Si O Si O O O O Si O Si Si O O O Si O O O O O Si O O O O O O O Si O Si O Si O O Si Si Si Si O O O Hf O O Hf Hf O O O O O O O O O O O O Hf O O O Hf O Hf O O O O O O Hf O Hf O O Hf Hf Hf O O Hf O O O Hf Hf O O O O Hf O Hf Hf O Hf O Hf O Hf O O Hf Hf O O O Hf O O O Hf O O O Sn O O O O Ce O O O Sn O Sn Sn O O O O Ce Sn O Sn", "tags": "011001110001000011001101111100011001001110000010100101100001111000110011111211222221112122211112112122211122112122221122112121221122211222111212111111111111111111111111", "positions_angstrom": [[9.02, 7.674, 5.896], [7.789, 8.121, 12.231], [2.419, 4.522, 9.164], [6.569, 7.898, 8.506], [5.704, 0.952, 7.548], [4.415, 6.132, 12.475], [6.872, 6.841, 12.705], [2.471, 1.873, 9.381], [7.184, 9.766, 5.958], [5.627, 4.313, 5.33], [6.888, 3.154, 7.214], [1.122, 3.455, 11.139], [9.786, 10.264, 5.856], [10.114, 6.482, 6.234], [3.222, 9.884, 6.176], [6.782, 3.162, 5.586], [5.689, 5.556, 14.613], [7.697, 0.471, 15.095], [4.653, 4.762, 6.596], [9.652, 3.538, 5.87], [5.546, 6.261, 10.171], [2.924, 6.744, 10.552], [3.261, 10.345, 7.728], [5.78, 2.695, 9.595], [9.548, 4.373, 13.984], [1.996, 6.063, 9.472], [2.458, 9.929, 10.077], [5.833, 5.583, 12.981], [9.175, 4.836, 8.492], [6.327, 1.685, 5.096], [5.993, 0.391, 6.024], [7.081, 10.194, 9.788], [4.382, 6.936, 11.08], [0.166, 2.249, 5.729], [3.303, 5.57, 6.171], [10.096, 5.035, 12.583], [5.41, 5.811, 7.561], [2.508, 6.942, 6.588], [4.502, 8.539, 11.229], [6.546, 0.132, 11.243], [7.722, 8.825, 9.222], [2.224, 7.022, 8.18], [3.272, 8.268, 6.096], [9.987, 6.098, 7.826], [8.67, 9.215, 6.386], [1.891, 0.118, 5.555], [8.271, 8.052, 10.639], [4.352, 3.371, 7.432], [4.894, 0.462, 11.139], [10.084, 5.055, 5.424], [0.534, 0.724, 6.258], [9.471, 4.219, 9.961], [1.067, 7.062, 5.876], [2.834, 10.213, 12.611], [5.42, 2.223, 13.655], [8.748, 9.251, 8.008], [8.274, 3.358, 5.014], [9.363, 3.619, 7.454], [5.638, 2.512, 8.021], [3.643, 3.352, 11.3], [3.598, 9.893, 11.259], [8.988, 3.487, 18.227], [0.064, 4.671, 11.058], [4.597, 10.316, 5.456], [0.81, 0.624, 7.888], [6.348, 6.304, 8.761], [2.462, 3.25, 10.224], [1.401, 4.812, 16.341], [2.168, 0.381, 8.778], [7.698, 5.417, 8.756], [2.837, 4.68, 15.613], [0.617, 6.028, 10.334], [0.486, 7.723, 18.504], [8.795, 0.749, 17.994], [5.741, 0.931, 17.882], [2.01, 0.828, 23.553], [2.146, 10.252, 19.902], [8.773, 6.56, 16.586], [3.759, 7.227, 23.984], [3.758, 10.034, 23.925], [7.257, 10.036, 23.933], [7.26, 1.977, 23.983], [3.759, 4.784, 23.93], [1.858, 7.824, 14.315], [0.341, 3.56, 20.257], [3.823, 8.91, 20.361], [8.999, 4.831, 21.977], [5.441, 8.96, 18.287], [9.008, 7.552, 22.169], [9.008, 0.83, 23.555], [5.508, 10.079, 21.972], [6.45, 4.3, 12.284], [1.117, 6.329, 16.882], [5.429, 10.37, 19.796], [5.714, 8.401, 14.661], [2.009, 6.079, 23.557], [6.292, 6.312, 16.806], [10.455, 5.966, 19.403], [8.998, 10.08, 21.971], [0.436, 0.873, 19.498], [7.257, 4.786, 23.938], [5.508, 4.83, 21.976], [5.51, 0.829, 23.557], [2.194, 6.769, 19.603], [5.457, 4.79, 19.693], [10.448, 8.75, 16.678], [3.759, 1.975, 23.983], [0.26, 3.415, 22.457], [8.958, 10.104, 19.837], [1.989, 4.823, 19.674], [2.007, 4.826, 21.975], [0.234, 1.432, 16.354], [3.761, 8.664, 22.454], [2.01, 2.3, 22.166], [5.509, 7.552, 22.172], [2.006, 10.075, 21.97], [3.804, 7.582, 18.671], [9.07, 4.699, 19.936], [0.257, 10.034, 23.923], [0.26, 7.227, 23.983], [3.715, 0.913, 19.778], [3.494, 10.447, 15.568], [0.26, 8.664, 22.453], [7.446, 8.727, 16.524], [7.259, 3.42, 22.46], [9.442, 10.464, 16.019], [7.26, 7.228, 23.986], [3.76, 3.416, 22.457], [9.045, 8.452, 18.703], [7.18, 2.128, 18.384], [0.261, 1.975, 23.982], [9.008, 6.081, 23.56], [5.511, 2.302, 22.171], [7.204, 3.614, 20.32], [7.179, 7.697, 18.405], [5.51, 6.08, 23.561], [9.009, 2.304, 22.169], [0.258, 4.785, 23.928], [5.513, 6.758, 19.529], [7.228, 7.208, 15.046], [3.712, 3.902, 20.32], [2.009, 7.549, 22.168], [0.307, 8.947, 20.33], [7.259, 8.669, 22.457], [7.247, 0.926, 20.029], [7.516, 2.968, 16.123], [3.889, 7.62, 16.645], [7.288, 2.204, 14.204], [0.156, 9.993, 14.447], [1.322, 3.865, 17.728], [7.218, 8.895, 20.259], [3.813, 5.382, 18.226], [5.456, 9.865, 16.079], [7.139, 1.527, 11.795], [2.14, 8.994, 18.35], [9.099, 2.856, 13.744], [5.453, 2.709, 11.597], [6.125, 3.873, 18.014], [0.079, 2.232, 18.118], [7.75, 4.81, 16.884], [8.714, 8.064, 13.604], [0.252, 4.578, 15.16], [8.341, 5.305, 14.532], [6.924, 9.483, 12.31], [0.036, 7.373, 15.028], [4.366, 5.763, 16.228], [7.762, 5.793, 18.908], [2.123, 9.806, 14.372]]}, "structure_after_r2SCAN": {"cell_angstrom": [10.5, 10.5, 29.0], "elements": "O Si O O O O O O O O O O O Si Si Si O O Si Si O O O O Si Si O Si Si O Si O Si O O O O Si O Si Si O O O Si O O O O O Si O O O O O O O Si O Si O Si O O Si Si Si Si O O O Hf O O Hf Hf O O O O O O O O O O O O Hf O O O Hf O Hf O O O O O O Hf O Hf O O Hf Hf Hf O O Hf O O O Hf Hf O O O O Hf O Hf Hf O Hf O Hf O Hf O O Hf Hf O O O Hf O O O Hf O O O Sn O O O O Ce O O O Sn O Sn Sn O O O O Ce Sn O Sn", "tags": "011001110001000011001101111100011001001110000010100101100001111000110011111211222221112122211112112122211122112122221122112121221122211222111212111111111111111111111111", "positions_angstrom": [[9.02, 7.674, 5.896], [7.965, 8.063, 12.062], [2.59, 4.558, 9.214], [6.569, 7.898, 8.506], [5.704, 0.952, 7.548], [4.536, 6.179, 12.464], [7.1, 6.74, 12.512], [2.535, 1.889, 9.311], [7.184, 9.766, 5.958], [5.627, 4.313, 5.33], [6.888, 3.154, 7.214], [1.152, 3.415, 11.035], [9.786, 10.264, 5.856], [10.114, 6.482, 6.234], [3.222, 9.884, 6.176], [6.782, 3.162, 5.586], [5.973, 5.402, 14.374], [7.828, 0.326, 14.714], [4.653, 4.762, 6.596], [9.652, 3.538, 5.87], [5.503, 6.35, 10.149], [2.9, 6.814, 10.612], [3.261, 10.345, 7.728], [5.791, 2.682, 9.584], [9.782, 4.221, 13.798], [2.076, 6.076, 9.476], [2.478, 9.978, 10.106], [5.985, 5.544, 12.752], [9.175, 4.836, 8.492], [6.327, 1.685, 5.096], [5.993, 0.391, 6.024], [7.096, 10.179, 9.732], [4.373, 7.025, 11.105], [0.166, 2.249, 5.729], [3.303, 5.57, 6.171], [10.277, 5.081, 12.501], [5.41, 5.811, 7.561], [2.508, 6.942, 6.588], [4.454, 8.618, 11.338], [6.637, 0.088, 11.206], [7.736, 8.812, 9.175], [2.224, 7.022, 8.18], [3.272, 8.268, 6.096], [9.987, 6.098, 7.826], [8.67, 9.215, 6.386], [1.891, 0.118, 5.555], [8.411, 8.025, 10.489], [4.352, 3.371, 7.432], [4.997, 0.479, 11.15], [10.084, 5.055, 5.424], [0.534, 0.724, 6.258], [9.457, 4.21, 9.959], [1.067, 7.062, 5.876], [2.887, 10.555, 12.6], [5.621, 2.28, 13.588], [8.748, 9.251, 8.008], [8.274, 3.358, 5.014], [9.363, 3.619, 7.454], [5.638, 2.512, 8.021], [3.652, 3.253, 11.358], [3.61, 10.011, 11.297], [9.446, 3.383, 17.8], [0.122, 4.644, 10.966], [4.597, 10.316, 5.456], [0.81, 0.624, 7.888], [6.348, 6.304, 8.761], [2.543, 3.232, 10.204], [1.731, 4.697, 15.981], [2.168, 0.381, 8.778], [7.698, 5.417, 8.756], [3.137, 4.65, 15.195], [0.654, 5.994, 10.242], [0.877, 7.653, 18.079], [9.204, 0.69, 17.504], [6.148, 0.849, 17.476], [2.437, 0.799, 23.133], [2.543, 10.221, 19.48], [9.099, 6.499, 16.248], [4.186, 7.198, 23.565], [4.186, 10.004, 23.506], [7.684, 10.006, 23.513], [7.688, 1.948, 23.564], [4.186, 4.755, 23.511], [2.211, 8.1, 14.034], [0.775, 3.547, 19.914], [4.23, 8.869, 19.948], [9.426, 4.802, 21.557], [5.842, 8.88, 17.876], [9.435, 7.523, 21.749], [9.435, 0.801, 23.136], [5.935, 10.05, 21.552], [6.521, 4.298, 11.949], [1.455, 6.217, 16.485], [5.847, 10.303, 19.38], [5.996, 8.26, 14.431], [2.436, 6.049, 23.138], [6.626, 6.278, 16.508], [10.828, 5.908, 18.964], [9.425, 10.05, 21.551], [0.847, 0.853, 18.996], [7.684, 4.757, 23.519], [5.935, 4.801, 21.556], [5.937, 0.8, 23.137], [2.574, 6.689, 19.209], [5.891, 4.749, 19.299], [10.838, 8.611, 16.23], [4.186, 1.946, 23.563], [0.687, 3.386, 22.037], [9.387, 10.063, 19.429], [2.398, 4.735, 19.306], [2.434, 4.797, 21.555], [0.679, 1.036, 15.815], [4.188, 8.635, 22.034], [2.437, 2.271, 21.746], [5.936, 7.522, 21.752], [2.434, 10.046, 21.55], [4.187, 7.518, 18.313], [9.51, 4.596, 19.515], [0.684, 10.005, 23.503], [0.687, 7.198, 23.563], [4.139, 0.846, 19.348], [3.66, 10.519, 15.436], [0.687, 8.634, 22.033], [7.897, 8.711, 16.147], [7.686, 3.391, 22.04], [9.5, 10.171, 15.646], [7.688, 7.199, 23.566], [4.187, 3.386, 22.037], [9.459, 8.433, 18.281], [7.567, 2.076, 17.952], [0.688, 1.946, 23.562], [9.435, 6.052, 23.14], [5.938, 2.273, 21.751], [7.621, 3.53, 19.888], [7.594, 7.617, 18.036], [5.937, 6.05, 23.141], [9.436, 2.274, 21.749], [0.685, 4.756, 23.508], [5.893, 6.708, 19.176], [7.547, 7.099, 14.784], [4.141, 3.845, 19.916], [2.436, 7.52, 21.748], [0.72, 8.921, 19.915], [7.686, 8.64, 22.037], [7.695, 0.848, 19.588], [7.935, 2.792, 15.827], [4.178, 7.568, 16.297], [7.545, 2.1, 13.907], [0.166, 9.859, 14.012], [1.718, 3.691, 17.311], [7.64, 8.83, 19.847], [4.204, 5.3, 17.845], [5.648, 9.801, 15.728], [7.271, 1.471, 11.741], [2.527, 8.931, 17.957], [9.362, 2.734, 13.403], [5.492, 2.652, 11.556], [6.511, 3.819, 17.594], [0.453, 2.046, 17.469], [8.107, 4.717, 16.518], [8.962, 7.955, 13.363], [0.506, 4.349, 14.922], [8.508, 5.052, 14.36], [7.046, 9.387, 12.197], [0.499, 7.307, 14.554], [4.662, 5.715, 15.884], [8.125, 5.713, 18.566], [2.102, 10.139, 14.357]]}, "run_times": ["melt and quench of 2 cells with the learned potential PET-MAD, 64 runs (168 atoms): 2,030 to 7,468 s each on 4 vCPUs (AMD EPYC, Intel Xeon).", "r²SCAN relaxation, 128 runs (168 atoms): 374 to 7,427 s each on 16 vCPUs (AMD EPYC, Intel Xeon).", "HSE06 single point, 3 runs (168 atoms): 549 to 1,929 s each on 16 vCPUs (AMD EPYC, Intel Xeon)."]}